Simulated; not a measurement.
{"formula": "Cd3BeTe4", "space_group": "I-42m", "property": "point defect", "of": {"defect": "Te vacancy"}, "method": {"name": "DD-RSH-CAM supercell at one k-point, with the atoms held where r²SCAN+rVV10 left them after a search in PBEsol, and corrected for its size", "program": "VASP 6.6.1, with our DFT code for the band gap and the permittivities, and pydefect 0.10.1 for the correction", "known_error": "Seven anion vacancies' levels were 0.2 eV from measured ones on average."}, "notes": ["Charges from +2 to −4 were calculated, in a supercell of 48 atoms whose images lie 11.8 Å apart. There, at one mean-value k-point, away from Γ, VASP relaxed 20 defect structures with PBEsol, and then, with r²SCAN+rVV10, the best at each charge that the defect held. A relaxation stops, often at its first step in the second functional, once it is predicted to gain under 4 meV more in the first or 8 meV in the second, and that gain is counted. One that runs out of steps may have up to 50 meV left. The size correction (after Kumagai and Oba) uses a static permittivity of 10.1 to 10.4 by axis.", "Only the nearest neighbours are listed, so longer bonds may be left out.", "The remaining notes are on the crystal's structure and ground state.", "The gap in r²SCAN+rVV10 is typically 20 to 30% too narrow, by our tests.", "With spin–orbit coupling a gap in r²SCAN+rVV10 is usually too narrow, so it needn't be nearer the real one than the gap without."], "structure": {"cell": {"a": 6.305, "c": 12.496}, "sites": [["Cd", "2a", 0, 0, 0], ["Cd", "4d", 0, 0.5, 0.25], ["Be", "2b", 0, 0, 0.5], ["Te", "8i", 0.2248, 0.2248, 0.3857]], "relaxed_in": "r²SCAN+rVV10", "starting_structure": "a calculated one from the Alexandria database"}, "values": {"host_band_gap_eV": 2.42, "stable_charges": [2, 0, -2], "further_charges_may_be_stable": true, "transition_levels": [{"charges": "+2/0", "above_valence_band_eV": 0.93, "below_conduction_band_eV": 1.48}, {"charges": "0/-2", "above_valence_band_eV": 2.06, "below_conduction_band_eV": 0.35}]}, "ground_state": {"method": "r²SCAN+rVV10", "program": "our DFT code", "energy_above_hull_meV_per_atom": 15, "magnetic_order": "none"}, "notes_on_the_results": {"notes": ["VASP then ran DD-RSH-CAM on five of the defect's structures and on the perfect cell, with the atoms held. Those are the states that were stable in r²SCAN or might become so, and the hybrid hasn't tested any other charge. The valence-band top is the perfect cell's highest level, moved by r²SCAN's step from its k-point to the true top, and the gap of 2.4 eV is DD-RSH-CAM's by our DFT code. These values leave out spin–orbit coupling, which narrows the ground state's gap by 0.27 eV. DD-RSH-CAM's share of exact exchange falls from 100% at short range to 13% at long range, which is the inverse of the crystal's electronic permittivity, and is half way between at 0.4 Å.", "As the Fermi level rises through the gap, the defect's charge goes from +2 to 0, then −2. (+2/0) lies 0.93 eV above the valence-band top and 1.48 eV below the conduction-band bottom. It takes more than one electron at once (negative U), and there the charge +1 lies 0.44 eV higher. (0/−2) lies 2.06 eV above the valence-band top and 0.35 eV below the conduction-band bottom. It takes more than one electron at once, but there the charge −1 lies 0.09 eV higher, so near that a negative U isn't shown.", "Counting from the valence-band top, the study from r²SCAN+rVV10's energies, in HSE06's gap of 2.1 eV, has (+2/0) at 0.59 eV; (0/−2) at 1.74 eV. That puts (+2/0) 1.47 eV and (0/−2) 0.33 eV below HSE06's conduction-band bottom.", "At a charge of +2, its nearest Be (at first 2.46 Å away) moves about 0.65 Å outwards, and its 3 nearest Cd (at first 2.81 to 2.84 Å away) move about 0.6 Å outwards. At a charge of 0, its nearest Be (at first 2.46 Å away) moves about 0.65 Å outwards, and its 3 nearest Cd (at first 2.81 to 2.84 Å away) move about 0.7 Å inwards. At a charge of −2, one Cd atom nearby moves 1.9 Å towards the site, and then has 1 Be at 2.50 Å and 2 Cd at 3.15 to 3.39 Å, while one other Cd atom moves 1.1 Å towards the site."]}, "run_times": {"this_property": ["Our DFT code, r²SCAN DFPT permittivity and Born charges with their ground state (8 atoms, 75 k-points, 6×6×6 k-mesh for the density and further k-points of its own for the field's response): 26 s on 16 vCPUs (AMD EPYC).", "Our DFT code, RPA@r²SCAN dielectric matrix at one q-point with its ground state (8 atoms, 4 k-points, 1,036 empty bands, 150 eV screening cutoff): 32 s on 16 vCPUs (AMD EPYC).", "Our DFT code, DD-RSH-CAM single point (8 atoms, 75 k-points): 87 s on 16 vCPUs (AMD EPYC).", "Our DFT code, DD-RSH-CAM's screened stand-in single point with band energies (8 atoms, 75 k-points, bands at 2 k-points): 88 s on 16 vCPUs (AMD EPYC).", "Our DFT code, r²SCAN single point, 2 runs (8 atoms): 8 s (36 k-points) and 11 s (147 k-points) on 4 vCPUs (AMD EPYC).", "Our DFT code, r²SCAN single point with band energies, 2 runs (8 atoms, 36 k-points): 7 s (bands at 3 k-points) and 16 s (bands at 39 k-points) on 4 vCPUs (AMD EPYC).", "Our DFT code, HSE06 single point with band energies (8 atoms, 75 k-points, bands at 2 k-points): 69 s on 16 vCPUs (AMD EPYC).", "Our DFT code, r²SCAN single point with band energies (8 atoms, 75 k-points, bands at 4 k-points): 9 s on 4 vCPUs (AMD EPYC).", "Our DFT code, r²SCAN DFPT Γ-point phonons, permittivity and Born charges with their ground state (8 atoms, 75 k-points, 6×6×6 k-mesh for the density and further k-points of its own for the field's response): 51 s on 16 vCPUs (AMD EPYC).", "pydefect, finite-size charge corrections, 26 runs: 2 to 3 s each on 4 vCPUs (AMD EPYC), summing to 54 s.", "Its runs, timed or not, include those on the perfect crystal, and the semilocal search for the defect's structures."]}}